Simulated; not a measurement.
{"formula": "Li3AlH6", "space_group": "R-3", "property": "Seebeck coefficient against doping and temperature", "of": {"carriers": "electrons"}, "method": {"name": "Boltzmann equation at a constant relaxation time, on r²SCAN's bands with spin–orbit coupling", "program": "The DFT code and BoltzTraP2 26.3.1", "known_error": "In our only tests with gaps over 1 eV in r²SCAN, on three oxides and TiCoSb, whose gaps reach 2.2 eV, it fell short of all 14 measured coefficients, typically by a third."}, "notes": ["BoltzTraP2 interpolated the bands from 551 k-points that symmetry leaves distinct, and misses further points near the edges by about 2 meV.", "Each mass is that of one parabolic band with as many electrons and the same conductivity or Seebeck coefficient.", "The values without an axis are for grains of all orientations side by side.", "While one sign of carrier conducts, the coefficient depends on how the relaxation time changes with energy, and not on its length. The second set of values has scattering in proportion to the density of states, which in doped crystals missed measurements by more, nearly always falling short, and sometimes had the wrong sign.", "Doping only moves the Fermi level in the static crystal's bands, which is crude at 10²¹ per cm³. Phonon drag and polarons are left out, and whether the crystal can be so doped or so heated isn't calculated.", "The remaining notes are on the crystal's structure and ground state.", "The gap in r²SCAN is typically 20 to 30% too narrow, by our tests."], "caution": "Some of these results are doubtful; see the notes after them.", "values": {"net_doping_per_cm3": [1e+18, 1e+19, 1e+20, 1e+21], "seebeck_coefficient_microvolt_per_K": {"300 K": [-663, -465, -272, -101], "600 K": [-745, -546, -349, -159], "900 K": [-785, -587, -388, -193]}, "seebeck_coefficient_with_scattering_by_density_of_states_microvolt_per_K": {"300 K": [-575, -379, -204, -74], "600 K": [-694, -496, -302, -126], "900 K": [-746, -548, -351, -162]}, "seebeck_coefficient_by_axis_microvolt_per_K": {"a": {"300 K": [-681, -483, -288, -111], "600 K": [-759, -561, -363, -170], "900 K": [-796, -598, -400, -203]}, "c": {"300 K": [-650, -452, -260, -91], "600 K": [-732, -533, -336, -147], "900 K": [-773, -574, -376, -182]}}, "conductivity_over_relaxation_time_1e18_per_ohm_m_s": {"300 K": [0.033, 0.33, 3.2, 31], "600 K": [0.03, 0.3, 3.0, 29], "900 K": [0.028, 0.28, 2.7, 26]}, "conductivity_over_relaxation_time_by_axis_1e18_per_ohm_m_s": {"a": {"300 K": [0.021, 0.21, 2.1, 23], "600 K": [0.022, 0.22, 2.2, 22], "900 K": [0.021, 0.21, 2.1, 21]}, "c": {"300 K": [0.057, 0.56, 5.5, 47], "600 K": [0.047, 0.47, 4.6, 42], "900 K": [0.04, 0.4, 4.0, 37]}}, "fermi_level_above_the_conduction_band_bottom_eV": {"300 K": [-0.12, -0.06, 0.0, 0.1], "600 K": [-0.31, -0.19, -0.07, 0.08], "900 K": [-0.52, -0.35, -0.17, 0.04]}, "conductivity_mass_in_electron_masses": {"300 K": [0.86, 0.86, 0.87, 0.92], "600 K": [0.93, 0.93, 0.94, 0.98], "900 K": [1.0, 1.0, 1.0, 1.1]}, "seebeck_mass_in_electron_masses": {"300 K": [3.7, 3.7, 3.8, 3.6], "600 K": [3.5, 3.5, 3.5, 3.3], "900 K": [3.2, 3.2, 3.2, 3.0]}, "highest_power_factor_over_relaxation_time_1e10_W_per_m_K2_s": {"300 K": 34, "600 K": 73, "900 K": 98}, "doping_at_that_power_factor_per_cm3": {"300 K": 5e+20, "600 K": 9e+20, "900 K": 1e+21}, "seebeck_coefficient_at_that_power_factor_microvolt_per_K": {"300 K": -150, "600 K": -165, "900 K": -193}, "gap_of_these_bands_eV": 4.19}, "structure": {"cell": {"a": 7.984, "c": 9.411}, "sites": [["Li", "18f", 0.0431, 0.2685, 0.2078], ["Al", "3a", 0, 0, 0], ["Al", "3b", 0, 0, 0.5], ["H", "18f", 0.0227, 0.1828, 0.8883], ["H", "18f", 0.027, 0.195, 0.4003]], "relaxed_in": "r²SCAN", "starting_structure": "a measured one, of the deuterated compound, from the Crystallography Open Database"}, "ground_state": {"method": "r²SCAN", "program": "dft", "energy_above_hull_meV_per_atom": 0, "magnetic_order": "none"}, "notes_on_the_results": {"notes": ["The bands have a gap of 4.19 eV, against a gap of 4.22 eV without spin–orbit coupling.", "Within 0.3 eV of their bottom, the conduction bands have minima at a point near k = (0, 0.01, 0.82) (2 valleys) and at Γ (one valley, 0.09 eV higher). Here k is in the reciprocal axes of the conventional cell. Valleys with a barrier of under 15 meV between them count as one.", "The highest power factor is sought among the dopings of 10¹⁷ to 10²¹ per cm³ that give the coefficient the carriers' own sign, and leave the Fermi level within 0.5 eV of the gap. At 900 K it is still rising at one of those limits."]}, "run_times": {"this_property": ["r²SCAN+SOC single point with band energies, 3 runs (20 atoms, 54 k-points): from 6 s (bands at 46 k-points) to 15 s (bands at 285 k-points) on 16 vCPUs (AMD EPYC), summing to 32 s.", "BoltzTraP2, band interpolation and Boltzmann transport (20 atoms, 8 bands, 551 irreducible k-points): 8 s on 4 vCPUs (AMD EPYC).", "BoltzTraP2, band interpolation and search for valleys (20 atoms, 8 bands, 551 irreducible k-points): 6 s on 4 vCPUs (AMD EPYC).", "Together these used 9.5 vCPU-minutes."]}}